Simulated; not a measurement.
{"formula": "ZnAl2O4", "space_group": "Fd-3m", "property": "the band gap in LAK, TASK, mTASK or HLE17, semilocal stand-ins for a hybrid", "method": {"name": "a meta-GGA made for gaps, starting from the crystal as relaxed in r²SCAN", "program": "VASP 6.6.1", "settings": {"functional": "mTASK"}, "run_in": "mTASK", "in_general": "Each meta-GGA is self-consistent on the ground state's structure and magnetic order, without spin–orbit coupling. In our tests against measured gaps, mean errors for s–p semiconductors and wide-gap insulators were: TASK +0.1 and −0.5 eV, mTASK +0.4 and +0.5, LAK −0.2 and −2.4, HLE17 −0.3 and −1.7, and r²SCAN −0.6 and −2.5. All were low for oxides with empty d shells, and TASK averaged −0.7 in oxides and fluorides. VASP gives the levels, and our own scripts find the band edges. Any check in GPAW calls Libxc through a wrapper of our own for LAK and HLE17, and makes some of its PAW files afresh."}, "values": {"band_gap_in_mTASK_in_eV": 6.07, "excess_of_the_least_direct_gap_over_the_band_gap_in_mTASK_in_eV": 0}, "structure": {"origin_choice": 2, "cell": {"a": 8.079}, "sites": [["Zn", "8a", 0.125, 0.125, 0.125], ["Al", "16d", 0.5, 0.5, 0.5], ["O", "32e", 0.2641, 0.2641, 0.2641]], "relaxed_in": "r²SCAN", "starting_structure": "a measured one from the Crystallography Open Database"}, "notes_on_the_results": {"notes": ["Band gap in mTASK, by VASP, on the structure that r²SCAN gave: 6.07 eV, direct, at Γ.", "Band gap in r²SCAN itself, by our DFT code in the ground state: 4.77 eV, direct, at Γ."]}, "run_times": {"this_calculation": ["VASP, mTASK ground state and band-edge search (14 atoms, 4×4×4 k-mesh): 91 s on 16 vCPUs (AMD EPYC)."]}}